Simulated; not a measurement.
{"formula": "Y6CP2Te3", "space_group": "C2/m", "property": "orbital make-up of the electronic states", "method": {"name": "r²SCAN, with Löwdin's projections of the states", "program": "our DFT code", "known_error": "In our tests on 61 crystals, our DFT code and VASP agreed within 0.05 eV on a centre and 1 point on a share nine times in ten, but another choice of orbitals often changes a share by 10 to 60% of itself, and typically moves a centre by 0.1 eV, or by 0.3 for an early metal's d and 0.7 for a metal's p."}, "notes": ["Our DFT code projects the states on free atoms' orbitals, made orthogonal by Löwdin's method, and our own script averages over energy, so counts and shares are approximate.", "A shell's centre is the mean energy of the middle 80% of its filled states, over all its element's atoms, and its marks are the means around their 10% and 90% points. Its count includes its share of the bonds, so a formally empty shell has one too.", "Energies are from the Fermi level, and states are counted down to −17 eV. A shell may have gaps between its marks, so its centre is a mean and needn't be a level. Weight in a distant band can pull a mark far out, and the centre too.", "Densities of states are of both spins, and are converged to about 5%, except beside narrow peaks and in dips. Those at the Fermi level are averaged over about 0.1 eV, so beside a steep edge they take in its tail.", "The rest of the states lies in shells that aren't named, such as most elements' outer s, or in no orbital, as between the atoms. Most metals' empty p shells aren't projected on, so their neighbours' counts and shares take in part of that weight.", "The d shell of Y is wide enough to take in part of the neighbours' states, so its weight in the filled states and at the Fermi level can be too high.", "These states are calculated without spin–orbit coupling, which would split Te 5p."], "values": {"filled_shells": {"Y 4d": {"electrons_per_atom": 2.0, "centre_eV": null, "lower_mark_eV": null, "upper_mark_eV": -0.7}, "C 2p": {"electrons_per_atom": 3.4, "centre_eV": -2.26, "lower_mark_eV": -3.0, "upper_mark_eV": -2.0}, "P 3p": {"electrons_per_atom": 4.0, "centre_eV": -3.25, "lower_mark_eV": null, "upper_mark_eV": -2.3}, "Te 5s": {"electrons_per_atom": 1.6, "centre_eV": -12.18, "lower_mark_eV": -12.6, "upper_mark_eV": -11.4}, "Te 5p": {"electrons_per_atom": 4.6, "centre_eV": -3.76, "lower_mark_eV": null, "upper_mark_eV": -2.2}}, "states_at_the_fermi_level_per_eV_per_atom": 0.33, "mean_states_per_eV_per_atom_in_ranges_from_the_fermi_level": {"−1.5 to 0 eV": 0.12, "−0.3 to 0 eV": 0.29, "0 to 0.3 eV": 0.39, "0 to 1.5 eV": 0.43}, "shares_at_the_fermi_level_percent": {"Y 4d": 85, "Te 5p": 6, "P 3p": 3, "C 2p": 2, "the rest": 5}, "states_at_the_fermi_level_per_eV_per_atom_of_its_element": {"Y 4d": 0.56, "C 2p": 0.068, "P 3p": 0.054, "Te 5s": 0.004, "Te 5p": 0.076}}, "structure": {"cell": {"a": 7.015, "b": 12.141, "c": 7.367, "beta": 108.47}, "sites": [["Y", "4i", 0.2411, 0, 0.7938], ["Y", "8j", 0.2217, 0.1547, 0.2012], ["C", "2a", 0, 0, 0], ["P", "4g", 0, 0.3341, 0], ["Te", "2d", 0, 0.5, 0.5], ["Te", "4h", 0, 0.1728, 0.5]], "relaxed_in": "r²SCAN", "starting_structure": "a calculated one from the Alexandria database"}, "ground_state": {"method": "r²SCAN", "program": "our DFT code", "energy_above_hull_meV_per_atom": 11, "magnetic_order": "none"}, "notes_on_the_results": {"notes": ["Part of Y 4d lies far down, among the s bands, which pull its lower mark down to −9.3 eV, and can pull its centre too, which comes out at −3.43 eV, so neither is given as a value.", "Part of P 3p lies far down, among the s bands, which pull its lower mark down to −4.6 eV, so that isn't given as a value.", "Part of Te 5p lies far down, among the s bands, which pull its lower mark down to −5.1 eV, so that isn't given as a value.", "Within 1.5 eV of the Fermi level the density of states, per eV and atom and averaged over about 0.1 eV, is highest (0.67) at +1.25 eV. Within 1.5 eV of the Fermi level it is lowest (0.011) at −1.10 eV."]}, "run_times": {"this_property": ["Our DFT code, r²SCAN single point with density of states (12 atoms, 180 k-points, 1,210-point k-mesh for the density of states): 57 s on 16 vCPUs (AMD EPYC)."]}}